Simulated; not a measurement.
{"formula": "Sr2YSbO6", "space_group": "P2_1/c", "property": "point defect", "of": {"defect": "Si on Sb's site"}, "method": {"name": "r²SCAN supercell at one k-point, searched from several starting structures in PBEsol, relaxed in VASP, given its energies by single points in our DFT code, corrected for its size, and set against HSE06's band edges", "program": "VASP 6.6.1 for the supercells' structures, with our DFT code for their energies, our DFT code for the band edges and the permittivity, and pydefect 0.10.1 for the correction", "known_error": "Twenty-four acceptors' levels were 0.26 eV from measured ones on average, and mostly too deep, and localised holes were up to 0.8 eV too deep; formation energies were 0.5 eV off for Schottky and Frenkel pairs, nearly all in halides, and a like calculation of neutral oxygen vacancies was 0.8 eV off. All those tests but the oxygen vacancies' had VASP's energies for the supercells, and not our DFT code's. The cells weren't relaxed again in our DFT code, which would usually change the energies only slightly. A capture's relaxation and emission peak are more sensitive to that."}, "notes": ["Charges from +3 to −1 were calculated, in a supercell of 80 atoms whose images lie 11.6 Å apart. There, at one mean-value k-point, away from Γ, VASP relaxed 17 defect structures with PBEsol, and then, with r²SCAN, the best at each charge that the defect held. A relaxation stops, often at its first step in the second functional, once it is predicted to gain under 4 meV more in the first or 8 meV in the second, and that gain is counted. One that runs out of steps may have up to 50 meV left. The size correction (after Kumagai and Oba) uses a static permittivity of 15.4 to 17.5 by axis.", "Each charge's spin was chosen at a k-point that splits degenerate levels, and in PBEsol unless another came close there, so a higher one may be the true one. This Si has no valence electron left to give once the defect's charge is −1, so at +3 the further holes are on the host's atoms. Only the nearest neighbours are listed, so longer bonds may be left out. HSE06 often makes so wide a gap too narrow, by a few tenths of an eV or, in the widest, by over 2 eV, so levels may lie further from one edge or both than is given, and one just inside the true gap may be missed. The edges' error also passes into the formation energies of charged states, and of those with a shallow or localised carrier.", "The remaining notes are on the crystal's structure and ground state.", "The gap in r²SCAN is typically 20 to 30% too narrow, by our tests."], "caution": "Some of these results are doubtful; see the notes after them.", "structure": {"cell": {"a": 5.814, "b": 5.865, "c": 10.07, "beta": 125.03}, "sites": [["Sr", "4e", 0.2583, 0.0328, 0.7505], ["Y", "2a", 0, 0, 0], ["Sb", "2d", 0.5, 0, 0.5], ["O", "4e", 0.1893, 0.0201, 0.2651], ["O", "4e", 0.2683, 0.7008, 0.039], ["O", "4e", 0.3438, 0.228, 0.0414]], "relaxed_in": "r²SCAN", "starting_structure": "a calculated one from the Materials Project"}, "values": {"host_band_gap_eV": 5.77, "stable_charges": [0, -1], "further_charges_may_be_stable": true, "transition_levels": [{"charges": "0/-1", "above_valence_band_eV": 1.65, "below_conduction_band_eV": 4.12, "kind": "hole localised at the defect"}], "formation_energy_with_fermi_level_at_valence_band_top_eV": {"0": 3.08, "-1": 4.74}, "formation_energy_with_fermi_level_in_mid_gap_eV": 1.85, "growth_for_these_energies": {"favours_the_defect": "most", "chemical_potentials_from_elements_at_0_K_eV": {"Si": -7.8, "Sb": -3.93}, "in_equilibrium_with": ["O₂ gas at 1000 K and 1 bar", "solid Y₂O₃ from the Materials Project", "solid Sr₂SiO₄ from the Materials Project"]}, "unpaired_electrons": {"0": 1, "-1": 0}, "capture_of_a_carrier": {"charge_before": 0, "captures": "electron", "zero_phonon_line_eV": 4.12, "relaxation_energy_eV": 1.29, "mean_phonon_energy_meV": 62, "huang_rhys_factor": 20.7, "classical_barrier_to_nonradiative_capture_eV": 1.56, "emission_peak_if_radiative_eV": 2.84, "emission_width_at_300_K_eV": 0.73}}, "ground_state": {"method": "r²SCAN", "program": "our DFT code", "energy_above_hull_meV_per_atom": 0, "magnetic_order": "none"}, "notes_on_the_results": {"notes": ["Aligned by the mean electrostatic potential, HSE06's valence-band top lies 0.80 eV below r²SCAN's, and its conduction-band bottom 0.23 eV above r²SCAN's, whose gap is 4.74 eV with the supercell's settings. These values leave out spin–orbit coupling, which hardly changes the ground state's gap. Unless it is said below, a deep level stays put while those edges move, so its depth changes by that edge's shift.", "The formation energies and levels are from single points in our DFT code with r²SCAN, at the same k-point, on the structures that VASP relaxed: the perfect cell's and the defect's at charges of +3, +2, +1, 0 and −1, and also as the trapped hole distorts it. The elements' energies are our DFT code's too, as the chemical potentials are. The structures, the spins, the orbitals that decide which states count and the relaxation that follows a capture are VASP's. So are r²SCAN's own gap and band edges above, and the energy by which the perfect crystal traps a carrier, which therefore compares only roughly with the energies here.", "At the level (0/−1) the hole is localised on a pair of O that were 2.62 Å apart. Its energy is taken from the orbital that it empties, in the distorted cell with that orbital filled, since r²SCAN would spread it out, and moves with the valence-band top from r²SCAN to HSE06.", "At a charge of −1, it has 6 O at 1.85 Å, where Sb had 6 O at 1.99 Å. At a charge of +1, with two unpaired electrons and 86% of the atoms' spin on six O, it has 6 O at 1.80 Å, where Sb had 6 O at 1.99 Å. At a charge of +2, with one unpaired electron and 75% of the atoms' spin on four O, it has 6 O at 1.70 to 1.93 Å, where Sb had 6 O at 1.99 Å, and lies 0.3 Å off the site, and two O have formed a bond of 1.50 Å. At a charge of +3, it has 6 O at 1.69 to 1.93 Å, where Sb had 6 O at 1.99 Å, and lies 0.3 Å off the site, and two O have formed a bond of 1.49 Å. At a charge of 0 the defect has the localised hole. It is shared by two O, which close from 2.62 to 2.33 Å and hold 42% of its orbital each.", "At a charge of 0 the defect can capture an electron from the conduction-band bottom, which frees 4.12 eV. The atoms then move, by 2.8 amu^½ Å in mass-weighted distance, and give 1.29 eV to phonons, so the emission peaks at 2.84 eV. Of that relaxation, 0.40 eV is the correction for the cell's size, mostly for the ions' polarisation beyond it. The motion and its forces are only those within the cell. By the forces that set off that motion, the phonons' mean energy is 62 meV, and so the Huang–Rhys factor is 21. That makes the band 0.66 eV wide at half its height in the cold, and 0.73 eV at 300 K. The two states' parabolas cross 1.6 eV up, which is the classical barrier to capture without light. Any error in HSE06's gap passes into these energies. Stiff modes rule the phonons' mean energy, so the Huang–Rhys factor is a lower bound. The electron is taken from its band's edge, though by this method it first traps itself in this crystal, by 0.75 eV, which would lower the zero-phonon line by as much. In our tests in GaN, this method's emission peaks were 0.15 to 0.9 eV too low.", "At a charge of +1, but for the move of the valence-band top to HSE06's, holes are bound hardly more deeply than in the perfect crystal, if at all, and may lie on the host. So that charge isn't counted. By this method a hole also traps itself in the perfect crystal, by 0.66 eV, so no more than the rest of its depth binds it to the defect. Whether a charge more positive than 0 is stable isn't known, since that turns on an energy that this method can't give.", "These numbers aren't settled, and are only for information. With the Fermi level at the valence-band top, the formation energy came out at 0.91 eV at a charge of +3, 1.17 eV at +2 and 2.06 eV at +1. Counted from the valence-band top, the runs put the level (+3/+2) at 0.25 eV, the level (+2/+1) at 0.90 eV and the level (+1/0) at 1.02 eV.", "O₂ is taken as no richer than at 1000 K and 1 bar, and all else is at 0 K. With the Fermi level less than 1.04 eV below the conduction-band bottom its energy is below zero, so it would form until it had pushed the Fermi level back.", "The remaining notes are on the crystal's structure and ground state.", "Learned potentials relaxed some other structures of this formula and put them higher, and DFT didn't calculate them, so one may still be lower."]}, "run_times": {"this_property": ["Our DFT code, r²SCAN single point (20 atoms, 36 k-points): 12 s on 4 vCPUs (AMD EPYC).", "Our DFT code, HSE06 single point with band energies (20 atoms, 24 k-points, bands at 4 k-points): 97 s on 16 vCPUs (AMD EPYC).", "Our DFT code, r²SCAN single point with band energies (20 atoms, 64 k-points, bands at 4 k-points): 16 s on 4 vCPUs (AMD EPYC).", "Our DFT code, r²SCAN DFPT Γ-point phonons, permittivity and Born charges with their ground state (20 atoms, 36 k-points, further k-points of its own for the field's response): 40 s on 16 vCPUs (AMD EPYC).", "pydefect, finite-size charge corrections, 27 runs: 2 to 3 s each on 4 vCPUs, summing to 74 s.", "Our DFT code, r²SCAN single point, 7 runs (80 atoms, 1 k-point): from 13 s to 1.7 min (spin-polarised, charged cell) on 4 vCPUs (Intel Xeon), summing to 6.7 min.", "Our DFT code, r²SCAN single point with band energies (20 atoms, 64 k-points, bands at 14 k-points): 27 s on 4 vCPUs (Intel Xeon).", "Its runs, timed or not, include those on the perfect crystal, and any on an element, but not those behind its hull of competing phases."]}}